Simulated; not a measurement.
{"formula": "CrN", "space_group": "Pmmn", "property": "relaxed structure and ground state", "method": {"name": "PBE", "program": "dft", "in_general": "The crystal is relaxed with density functional theory in a plane-wave PAW code, using PBE, a GGA functional, with spin. DFT starts from a learned potential's guess (PET-MAD or PET-OMat) where that lies near the starting structure, and from the starting structure too where the guess goes far. A few collinear magnetic orders are tried wherever a moment survives, and the relaxation keeps the starting symmetry unless such an order lowers it. All this is at 0 K, for perfectly ordered crystals, without zero-point energy, spin–orbit coupling, a Hubbard U or long-range dispersion forces."}, "values": {"volume_Å3_per_atom": 8.75, "density_g_per_cm3": 6.26, "formation_energy_eV_per_atom": -0.472, "band_gap_eV": 0.0, "magnetic_order": "antiferromagnetic", "net_spin_moment_μB_per_formula_unit": 0.0, "largest_atomic_spin_moment_μB": 2.05}, "structure": {"origin_choice": 2, "cell": {"a": 2.996, "b": 4.089, "c": 2.857}, "sites": [["Cr", "2a", 0.25, 0.25, 0.2056], ["N", "2b", 0.25, 0.75, 0.2847]], "relaxed_in": "PBE", "starting_structure": "a measured one from the Crystallography Open Database", "before_relaxation": {"space_group": "Fm-3m", "cell": {"a": 4.148}, "sites": [["Cr", "4a", 0, 0, 0], ["N", "4b", 0.5, 0.5, 0.5]]}}, "measured": ["Measured at an unlisted temperature, in space group Fm-3m: a = 4.148 Å (Nolze et al., Mineralogical Magazine, 2006; COD 9016422). The relaxed volume is 1.9% smaller. The relaxed crystal is less symmetric than the measured one: its cell's shape differs by strains of up to 2.8%, and its atoms are displaced by up to 0.13 Å. The measured crystal has half as many atoms in its primitive cell."], "notes_on_the_results": {"notes": ["Relaxed CrN: space group Pmmn, 4 atoms in the primitive cell, 8.75 Å³ per atom, 6.26 g/cm³", "The crystal began in space group Fm-3m with 2 atoms in the primitive cell, and lost some of that symmetry.", "Neighbours: Cr has 6 N (2 at 2.05, 2 at 2.06 and 2 at 2.09 Å) and 12 Cr at 2.79 to 3.04 Å [CrN₆ octahedron, angles 86 to 94°]. N has 6 Cr (2 at 2.05, 2 at 2.06 and 2 at 2.09 Å).", "Formation energy: −0.472 eV per atom, from antiferromagnetic bcc Cr (space group Im-3m) and N₂ molecules.", "Magnetism: antiferromagnetic, with no net moment. Spins are opposed in all of the Cr–Cr pairs at 2.79 Å and in all at 2.86 Å. The spins form (001) layers 1.2 to 1.7 Å apart, two up and two down. In the usual cubic axes of the undistorted crystal, they are (110) layers. The pairs that N bridges at over 140° are Cr–N–Cr at 4.09 Å (167°), all parallel; and Cr–N–Cr at 4.14 Å (179°), all opposed. The moments within atomic spheres, whose radii are about 0.4 of each atom's shortest bond and so grow with it, are Cr ±2.05 μB.", "This is the lowest state found from 16 collinear starts. On the structure relaxed from parallel spins, rougher runs with fewer k-points give the states these energies in meV per Cr, by the share of Cr–Cr pairs that are opposed: 2/3 at 2.93 Å and 1/3 at 4.15 Å, −231; 7/12 at 2.93 Å and half at 4.15 Å, −196; 2/3 at 2.93 Å and none at 4.15 Å, −195; this order (half at 2.93 Å and 2/3 at 4.15 Å), −190; half at 2.93 Å and all at 4.15 Å, −189; parallel, 0. With each relaxed and with the full k-points, this state lies 288 meV per Cr below parallel spins. The order that is lowest in the list ends 53 meV per Cr above this one. The list leaves out further states, from −116 up.", "Band gap (PBE): none, as the valence and conduction bands overlap, by at least 0.41 eV. The density of states at the Fermi level, averaged over about 0.1 eV, is 0.17 per eV per atom."]}, "run_times": {"this_calculation": ["PBE single point, 22 runs: from 1 s (2 atoms, 8×8×8 k-mesh, spin-polarised) to 26 s (8 atoms, 864 k-points, spin-polarised, light settings) on 4 vCPUs (Intel Xeon), summing to 85 s.", "PBE single point, 3 runs (8 atoms, spin-polarised): from 3 s (1,024 k-points, light settings) to 25 s (3,456 k-points) on 16 vCPUs (Intel Xeon), summing to 41 s.", "PBE relaxation, 5 runs (spin-polarised): from 10 s (4 atoms, 1,323 k-points, 5 steps) to 30 s (8 atoms, 486 k-points, 7 steps) on 4 vCPUs (Intel Xeon), summing to 88 s.", "PBE relaxation, 3 runs (spin-polarised): from 13 s (4 atoms, 6,912 k-points, 4 steps) to 68 s (8 atoms, 600 k-points, 9 steps) on 16 vCPUs (Intel Xeon), summing to 1.9 min.", "PBE single point with band energies, 4 runs (8 atoms, 3,456 k-points, spin-polarised): from 31 s (bands at 803 k-points) to 79 s (bands at 482 k-points) on 16 vCPUs (Intel Xeon), summing to 3.5 min.", "Together these used 1.8 vCPU-hours."]}}